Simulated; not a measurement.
{"formula": "MnP2O6", "space_group": "C2/c", "property": "orbital make-up of the electronic states", "method": {"name": "r²SCAN+U (U = 1.7 eV on Mn), with Löwdin's projections of the states", "program": "our DFT code", "known_error": "In our tests on eleven compounds of Cr to Ni, VASP's U, which acts on other orbitals than our DFT code's, gave the d states 1 to 9 points more of the valence edge, in one made the lowest empty state another band's, and moved the d states' centre up by up to 0.4 eV and the anion's p down by up to 0.6 in the five where those were compared, while another choice of orbitals often changes a share by 10 to 60% of itself."}, "notes": ["Our DFT code projects the states on free atoms' orbitals, made orthogonal by Löwdin's method, and our own script averages over energy, so counts and shares are approximate.", "A shell's centre is the mean energy of the middle 80% of its filled states, over all its element's atoms, and its marks are the means around their 10% and 90% points. Its count includes its share of the bonds, so a formally empty shell has one too.", "Energies are from the valence-band top, and states are counted down to −12 eV. A shell may have gaps between its marks, so its centre is a mean and needn't be a level. Weight in a distant band can pull a mark far out, and the centre too.", "The U lowers the filled states of the shell that it acts on and raises the empty ones, so these figures depend on its size.", "The shares of the highest filled and the lowest empty state are means over any states that are degenerate with them. Those within 0.3 eV can differ, since a flatter band nearby can outweigh that state.", "The remaining notes are on the crystal's structure and ground state.", "In our tests on oxides of divalent Mn or Ni, the gap in r²SCAN with a U was mostly too narrow, by up to 1.8 eV.", "r²SCAN+U can choose the wrong magnetic order, or give one to a crystal that really has none."], "caution": "Some of these results are doubtful; see the notes after them.", "values": {"filled_shells": {"Mn 3d": {"electrons_per_atom": 5.1, "centre_eV": -1.83, "lower_mark_eV": -4.9, "upper_mark_eV": -0.2}, "P 3p": {"electrons_per_atom": 1.1, "centre_eV": -7.01, "lower_mark_eV": -11.0, "upper_mark_eV": -3.1}, "O 2p": {"electrons_per_atom": 5.0, "centre_eV": -4.39, "lower_mark_eV": -8.2, "upper_mark_eV": -2.0}}, "shares_within_0.3_eV_of_the_valence_band_top_percent": {"Mn 3d": 64, "O 2p": 30, "P 3p": 1, "the rest": 6}, "shares_within_0.3_eV_of_the_conduction_band_bottom_percent": {"O 2p": 4, "P 3p": 1, "Mn 3d": 1, "the rest": 94}, "shares_of_the_highest_filled_state_percent": {"Mn 3d": 63, "O 2p": 30, "P 3p": 1, "the rest": 6}, "shares_of_the_lowest_empty_state_percent": {"O 2p": 3, "the rest": 96}, "other_spins_edge_below_the_valence_band_top_eV": 0.06, "other_spins_edge_above_the_conduction_band_bottom_eV": 0.23, "top_and_bottom_have_opposite_spins": false}, "structure": {"cell": {"a": 12.113, "b": 8.47, "c": 10.245, "beta": 119.44}, "sites": [["Mn", "4c", 0.25, 0.25, 0], ["Mn", "4e", 0, 0.5442, 0.25], ["P", "8f", 0.0091, 0.2335, 0.4782], ["P", "8f", 0.1938, 0.0069, 0.6943], ["O", "8f", 0.0343, 0.372, 0.4104], ["O", "8f", 0.0455, 0.257, 0.9189], ["O", "8f", 0.0792, 0.1128, 0.1525], ["O", "8f", 0.1378, 0.1354, 0.563], ["O", "8f", 0.2045, 0.423, 0.8229], ["O", "8f", 0.2282, 0.0775, 0.8406]], "relaxed_in": "r²SCAN+U (U = 1.7 eV on Mn)", "starting_structure": "a measured one from the Crystallography Open Database"}, "ground_state": {"method": "r²SCAN+U", "program": "our DFT code", "energy_above_hull_meV_per_atom": 0, "magnetic_order": "ferrimagnetic", "kind_of_order_is_decided_in_this_method": false}, "notes_on_the_results": {"notes": ["What a shell has below the lowest energy that is counted, as in the 2s bands of N, O and F, is left out, so its count can be short. That limit may run through a band here, so the marks and centres of P 3p may depend on it.", "The rest of the states lies in shells that aren't named, such as most elements' outer s, or in no orbital, as between the atoms. At the conduction-band bottom it is so large that the named shells are a poor description. Most metals' empty p shells aren't projected on, so their neighbours' counts and shares take in part of that weight.", "The remaining notes are on the crystal's structure and ground state.", "The magnetic order is undecided, since the lowest states are too close to rank with confidence.", "The gap depends on the order: in r²SCAN+U and on the same k-points, another state, with opposed spins and no net moment, has a gap that is 0.14 eV wider."]}, "run_times": {"this_property": ["Our DFT code, r²SCAN+U single point with density of states (36 atoms, 4×4×4 k-mesh, 9×9×9 k-mesh for the density of states, spin-polarised): 4.8 min on 16 vCPUs (AMD EPYC)."]}}